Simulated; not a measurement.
{"formula": "SrGe2O5", "space_group": "Cmce", "property": "phonon spectrum", "method": {"name": "harmonic phonons by finite displacements in r²SCAN", "program": "The DFT code for the forces and phonopy 4.13 for the interpolation, with our own scripts for the force constants and sums", "known_error": "In our tests of r²SCAN on insulators without moments, the highest optical frequency at Γ, without any longitudinal shift, was typically 1.3% from the measured one (91 crystals) and the entropy at 298 K 1.2% (62), with nine in ten within about 6 and 4%, but one soft polar mode was 30% too low."}, "notes": ["The force constants are from frozen waves at 6 distinct wavevectors, on a superlattice that is at least 10 Å across.", "The LO–TO splitting is from Born charges and ε∞ found by perturbation theory with r²SCAN.", "The sums over the modes are given whether or not the crystal survives to each temperature, and leave out anharmonicity and thermal expansion.", "An instability between the calculated wavevectors could be missed, as could a weak one to a uniform strain.", "The Debye temperature is that of a Debye spectrum with the same mean frequency, and can lie far from the usual one, which rests on the sound waves.", "The dispersion's lines are in the reciprocal axes of the conventional cell, and run from Γ up to the wave that doubles the primitive cell. A point with * is interpolated, which is least sure for the lowest branches, and can make a real mode imaginary. At ζ = 0 the longitudinal modes have their shift for that direction. Only the lowest and the highest modes are listed, and … stands for the rest.", "Wavevectors q are in the reciprocal axes of the conventional cell. After ≡ comes the shortest equivalent one.", "The remaining notes are on the crystal's structure and ground state.", "The gap in r²SCAN is typically 20 to 30% too narrow, by our tests."], "structure": {"cell": {"a": 5.463, "b": 9.726, "c": 13.768}, "sites": [["Sr", "8f", 0, 0.162, 0.0833], ["Ge", "8f", 0, 0.0052, 0.6365], ["Ge", "8f", 0, 0.1735, 0.8214], ["O", "8e", 0.25, 0.2501, 0.25], ["O", "8f", 0, 0.0046, 0.7623], ["O", "8f", 0, 0.1672, 0.4059], ["O", "16g", 0.2419, 0.0935, 0.9126]], "relaxed_in": "r²SCAN", "starting_structure": "a calculated one from the Open Quantum Materials Database"}, "values": {"has_imaginary_modes": false, "highest_frequency_cm-1": 897, "optical_frequencies_at_gamma_cm-1": [47, 51, 59, 77, 83, 92, 95, 96, 101, 101, 106, 117, 122, 134, 135, 140, 140, 144, 146, 156, 169, 177, 184, 185, 189, 203, 203, 241, 246, 247, 248, 251, 251, 253, 259, 277, 286, 294, 295, 295, 295, 304, 313, 325, 335, 336, 344, 357, 357, 373, 400, 406, 409, 411, 411, 423, 439, 442, 451, 457, 460, 473, 489, 491, 521, 523, 551, 556, 560, 570, 590, 613, 617, 619, 619, 625, 626, 647, 648, 651, 653, 662, 662, 738, 742, 759, 760, 783, 786, 809, 811, 853, 897], "frequencies_at_zone_boundary_cm-1": {"q = (0, 0, 1/2)": [29, 29, 32, 32, 65, 65, 76, 76, 89, 89, 96, 96, 104, 104, 134, 134, 136, 136, 145, 145, 149, 149, 164, 164, 181, 181, 188, 188, 202, 202, 244, 244, 247, 247, 253, 253, 256, 256, 284, 284, 290, 290, 296, 296, 315, 315, 321, 321, 348, 348, 354, 354, 388, 388, 408, 408, 420, 420, 427, 427, 449, 449, 458, 458, 490, 490, 522, 522, 551, 551, 564, 564, 586, 586, 615, 615, 619, 619, 625, 625, 648, 648, 652, 652, 662, 662, 740, 740, 760, 760, 784, 784, 810, 810, 897, 897], "q = (1, 0, 0) ≡ (0, 1, 0)": [65, 78, 83, 85, 85, 89, 92, 93, 106, 106, 114, 116, 119, 124, 128, 138, 143, 144, 154, 162, 165, 176, 178, 186, 202, 205, 215, 216, 219, 226, 229, 234, 245, 246, 253, 266, 277, 278, 284, 288, 292, 292, 299, 313, 313, 317, 318, 333, 337, 356, 361, 376, 390, 404, 413, 416, 418, 435, 437, 444, 462, 465, 472, 472, 483, 503, 508, 509, 516, 528, 551, 561, 565, 579, 618, 622, 623, 625, 627, 629, 662, 662, 699, 705, 718, 727, 728, 729, 761, 775, 796, 802, 822, 822, 842, 849], "q = (1/2, 1/2, 0)": [72, 72, 86, 86, 94, 94, 107, 107, 115, 115, 122, 122, 132, 132, 141, 141, 143, 143, 151, 151, 184, 184, 193, 193, 218, 218, 221, 221, 232, 232, 234, 234, 241, 241, 244, 244, 281, 281, 290, 290, 294, 294, 306, 306, 335, 335, 342, 342, 351, 351, 366, 366, 399, 399, 406, 406, 435, 435, 439, 439, 448, 448, 471, 471, 489, 489, 500, 500, 524, 524, 546, 546, 585, 585, 591, 591, 640, 640, 644, 644, 688, 688, 693, 693, 720, 720, 721, 721, 776, 776, 786, 786, 830, 830, 839, 839], "q = (1/2, 1/2, 1/2)": [75, 75, 85, 85, 95, 95, 106, 106, 119, 119, 122, 122, 131, 131, 134, 134, 146, 146, 152, 152, 187, 187, 190, 190, 219, 219, 219, 219, 232, 232, 234, 234, 242, 242, 243, 243, 281, 281, 287, 287, 299, 299, 304, 304, 336, 336, 342, 342, 355, 355, 362, 362, 403, 403, 407, 407, 421, 421, 444, 444, 456, 456, 467, 467, 492, 492, 499, 499, 523, 523, 547, 547, 585, 585, 591, 591, 640, 640, 644, 644, 689, 689, 692, 692, 720, 720, 722, 722, 780, 780, 782, 782, 834, 834, 836, 836], "q = (1, 0, 1/2) ≡ (0, 1, 1/2)": [80, 80, 80, 80, 86, 86, 89, 89, 107, 107, 115, 115, 118, 118, 135, 135, 142, 142, 161, 161, 169, 169, 183, 183, 203, 203, 216, 216, 222, 222, 230, 230, 245, 245, 262, 262, 277, 277, 288, 288, 292, 292, 305, 305, 314, 314, 324, 324, 345, 345, 381, 381, 382, 382, 422, 422, 433, 433, 438, 438, 452, 452, 472, 472, 501, 501, 506, 506, 523, 523, 555, 555, 574, 574, 619, 619, 625, 625, 628, 628, 662, 662, 701, 701, 725, 725, 727, 727, 767, 767, 800, 800, 821, 821, 846, 846]}, "dispersion_cm-1": {"(ζ, 0, 0)": {"ζ = 0": [0, 0, 0, 47, 51, 59, 77, 83, 95, 96, 97, 101, 101, 106, 117, 122, 134, "…", 786, 809, 811, 853, 897], "ζ = 1/2*": [71, 75, 84, 85, 93, 100, 105, 110, 115, 123, 123, 132, 134, 134, 139, "…", 789, 824, 830, 835, 846], "ζ = 1": [65, 78, 83, 85, 85, 89, 92, 93, 106, 106, 114, 116, 119, 124, 128, "…", 802, 822, 822, 842, 849]}, "(0, ζ, 0)": {"ζ = 0": [0, 0, 0, 47, 51, 59, 77, 83, 92, 95, 96, 101, 101, 106, 117, 123, 135, "…", 786, 811, 819, 853, 897], "ζ = 1/2*": [46, 57, 62, 80, 82, 83, 88, 94, 94, 100, 100, 112, 113, 126, 132, "…", 792, 816, 821, 846, 873], "ζ = 1": [65, 78, 83, 85, 85, 89, 92, 93, 106, 106, 114, 116, 119, 124, 128, "…", 802, 822, 822, 842, 849]}, "(0, 0, ζ)": {"ζ = 0": [0, 0, 0, 47, 51, 59, 78, 83, 92, 96, 101, 101, 106, 117, 122, 133, 134, "…", 786, 809, 811, 897, 897], "ζ = 1/4*": [15, 17, 33, 42, 45, 64, 82, 87, 87, 89, 97, 102, 103, 108, 130, "…", 785, 809, 811, 897, 897], "ζ = 1/2": [29, 29, 32, 32, 65, 65, 76, 76, 89, 89, 96, 96, 104, 104, 134, 134, 136, 136, 145, 145, 149, 149, 164, 164, 181, 181, 188, 188, 202, 202, "…", 740, 740, 760, 760, 784, 784, 810, 810, 897, 897]}}, "density_of_states": {"bin_width_cm-1": 50, "percent_of_modes": [0, 8, 11, 8, 8, 9, 7, 5, 7, 6, 4, 4, 6, 4, 4, 4, 3, 1]}, "mean_frequency_cm-1": 386, "mean_frequency_by_element_cm-1": {"Sr": 119, "Ge": 292, "O": 477}, "debye_temperature_of_the_mean_frequency_K": 740, "widest_gap_cm-1": 7, "branch_groups": [{"branches": 92, "range_cm-1": [0, 802], "kinetic_energy_percent": {"O": 61, "Ge": 26, "Sr": 13}}, {"branches": 4, "range_cm-1": [809, 897], "kinetic_energy_percent": {"O": 91}}], "zero_point_energy_meV_per_atom": 71.7, "vibrational_free_energy_meV_per_atom": {"50 K": 72, "100 K": 70, "200 K": 61, "298 K": 46, "600 K": -38, "1000 K": -203}, "vibrational_entropy_J_per_K_mol_atoms": {"50 K": 1.2, "100 K": 4.7, "200 K": 12.1, "298 K": 18.7, "600 K": 33.3, "1000 K": 45.3}, "isochoric_heat_capacity_J_per_K_mol_atoms": {"50 K": 2.9, "100 K": 7.5, "200 K": 14.3, "298 K": 18.3, "600 K": 22.8, "1000 K": 24.1}, "isochoric_specific_heat_at_298_K_J_per_g_K": 0.469, "mean_on_site_force_constant_N_per_m": {"Sr": 88, "Ge": 500, "O": 255}, "rms_displacement_along_one_axis_at_298_K_Å": {"Sr": 0.091, "Ge": 0.061, "O": 0.082}, "rms_displacement_along_one_axis_at_0_K_Å": {"Sr": 0.043, "Ge": 0.034, "O": 0.055}, "rms_displacement_by_axis_at_298_K_Å": {"Sr": {"a": 0.079, "b": 0.085, "c": 0.107}, "Ge": {"a": 0.058, "b": 0.059, "c": 0.067}, "O": {"a": 0.082, "b": 0.079, "c": 0.084}}}, "ground_state": {"method": "r²SCAN", "program": "dft", "energy_above_hull_meV_per_atom": 19, "magnetic_order": "none"}, "notes_on_the_results": {"notes": ["The optical frequencies at Γ are without the shift of the longitudinal modes, which takes none above the highest.", "The zone's boundary is listed only where a wave doubles the cell. The softest mode there has 48% of its kinetic energy on Ge, 27% on Sr and 25% on O, and moves the atoms mostly along b.", "The remaining notes are on the crystal's structure and ground state.", "Another structure of this formula, one built by analogy in space group P-1, lies 9 meV per atom below the crystal."]}, "run_times": {"this_property": ["r²SCAN single point, 124 runs: from 14 s (32 atoms, 64 k-points) to 59 s (64 atoms, 32 k-points) on 16 vCPUs, summing to 74 min.", "r²SCAN DFPT permittivity and Born charges with their ground state (32 atoms, 50 k-points, further k-points of its own for the field's response): 3.5 min on 4 vCPUs (Intel Xeon 6975P-C).", "phonopy, phonon spectrum and thermal properties from given force constants (32 atoms): 26 s on 4 vCPUs (Intel Xeon).", "phonopy, phonon density of states from given force constants (32 atoms): 8 s on 4 vCPUs (Intel Xeon).", "phonopy, phonon dispersion from given force constants (32 atoms): 2 s on 4 vCPUs (Intel Xeon).", "Together these used 20 vCPU-hours."]}}